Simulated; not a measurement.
{"formula": "SrYAu2", "space_group": "P4/mmm", "property": "optical response and colour of a metal", "method": {"name": "r²SCAN", "program": "dft", "known_error": "In our tests on 21 metals, its reflectance near 633 nm missed the measured one by 4 percentage points in the median, but by 19 to 28 in copper, TiN and AuAl₂, and in an earlier test by 38 in VN."}, "notes": ["The spectrum is that of independent particles, without local fields or spin–orbit coupling. The free electrons' damping isn't calculated, but taken as 0.1 eV. The transitions between bands are smeared by 0.1 eV, and their lifetimes, which would smooth peaks and dips, are left out.", "A reflectance is a flat surface's at normal incidence, and the colour is that of its mirror reflection in daylight. They and ε are means over polarisations. The film is free-standing and has that mean ε, and the sunlight is AM1.5G. The sphere is far smaller than the wavelength, and a value for a range is a mean over photon energy. The dip is the lowest clear local minimum from 390 to 750 nm, and its place is only rough.", "r²SCAN puts the filled d bands of Au too high, so any transitions from them begin too low, in a true metal by some tenths of an eV.", "The lowest plasmon is taken as the first energy at which ε₁ rises through zero with an ε₂ under 2, or under 5 if that zero is sharp. The strongest peak of energy loss can lie far higher. Over 8 eV ε₁ often grazes zero, so the plasmon can be many eV wide, and another zero could have counted. Its energy hasn't been tested against measurement."], "structure": {"cell": {"a": 3.681, "c": 7.478}, "sites": [["Sr", "1a", 0, 0, 0], ["Y", "1b", 0, 0, 0.5], ["Au", "2h", 0.5, 0.5, 0.2899]], "relaxed_in": "r²SCAN", "starting_structure": "a calculated one from the Alexandria database"}, "values": {"unscreened_plasma_energy_of_free_electrons_eV": 5.2, "least_unscreened_plasma_energy_over_polarisations_eV": 4.77, "polarisation_of_plasmon_and_onset": "across c", "lowest_plasmon_eV": 11.43, "interband_onset_eV": null, "reflectance_percent": {"450 nm": 31, "550 nm": 38, "633 nm": 55, "650 nm": 58}, "permittivity_at_633_nm": {"ε1": -4.3, "ε2": 5.9}, "dip_in_reflectance": {"wavelength_nm": 480, "reflectance_percent": 29}, "interband_ε2": {"0.5 eV": 46, "0.75 eV": 42, "1 eV": 15, "1.25 eV": 9.4, "1.5 eV": 8.6, "2 eV": 5.4, "3 eV": 10, "5 eV": 5.8}, "plasmonic_quality_−ε1/ε2_at_633_nm": 0.73, "colour_CIELAB": {"L*": 69, "a*": 13, "b*": 10, "C*": 16}, "sunlight_absorbed_by_an_opaque_piece_percent": 39, "daylight_through_a_10_nm_film_percent": 57, "width_of_hyperbolic_range_eV": 0.0, "absorption_of_a_small_sphere_in_water_um2_per_um3": {"400 to 700 nm": 30, "700 to 1350 nm": 7.6}, "mean_interband_ε2_from_800_to_2500_nm": 23}, "ground_state": {"method": "r²SCAN", "program": "dft", "energy_above_hull_meV_per_atom": 47, "magnetic_order": "none"}, "notes_on_the_results": {"notes": ["The free electrons' plasma energy is 5.20 eV (5.4 across c and 4.8 along c). The plasmon is given for light polarised across c, where the crystal conducts best. That polarisation's ε₁ first rises through zero at 2.47 eV, but with an ε₂ of 5.8 that is too damped to count as a plasmon. The lowest zero that is sharp, or has little loss, is the plasmon at 11.43 eV.", "Up to 8 eV, the mean ε₂ of the transitions between bands has local peaks of 10 at 3.0 eV and 6.0 at 4.8 eV. For light polarised across c, the ε₂ of the transitions between bands is already over 1 at 0.3 eV, the lowest energy that is looked at, so no onset is given. A clear window, in which it stays under 1 just above the plasmon, is looked for only where the plasmon lies under 5 eV.", "At 633 nm, by axis, ε is −4.9 + 5.3i across c and −3.0 + 7.1i along c. Depending on the polarisation, it reflects 59% across c and 48% along c, a contrast of 11 points.", "Between 0.5 and 5 eV, a small sphere of it in water absorbs with its most prominent peak at 3.64 eV, where its cross-section for each volume is 61 μm² per μm³ and ε is −1.4 + 4.7i for the polarisation that absorbs most. The sphere's plasmon needs ε₁ near −3.5 and a small ε₂.", "From 4.85 eV to 5.44 eV, ε₁ is negative for one polarisation and positive for another, and that is the widest of several such stretches. But to count as hyperbolic it has to be larger in size than ε₂ in both, and no such range is 0.05 eV wide. Within that stretch it comes nearest at 5.21 eV, where ε is 0.59 + 5.0i across c and −0.63 + 5.4i along c."]}, "run_times": {"this_property": ["r²SCAN single point with independent-particle optics (4 atoms, 576 k-points, 71 bands, k·p interpolation between the k-points): 27 s on 4 vCPUs (AMD EPYC)."]}}